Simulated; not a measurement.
{"formula": "Fr4Pd(PO4)2", "space_group": "P-1", "property": "refractive index and optical absorption", "method": {"name": "r²SCAN by independent particles, moved to HSE06's gap, without excitons, local fields, phonons or spin–orbit coupling", "program": "dft", "known_error": "In our tests on 54 crystals with direct gaps over 1.2 eV, it missed the refractive index measured below the gap by 3% on average, while Abbe numbers were about a quarter too high, and absorption near the edge was often only half the measured."}, "notes": ["If this gap lies between the filled and the empty d levels of Pd, excitations within that shell can absorb light far below it.", "The onsets share the error of HSE06's gap. We have no test on such crystals, and in our tests on nine compounds of Pd, Pt or Ir without moments, none an oxide, fluoride or chloride, HSE06 missed the measured gap by 0.3 eV on average, either way.", "Coordinates of k are in the reciprocal axes of the conventional cell.", "The remaining notes are on the crystal's structure and ground state.", "Nearly all the compounds of Fr from which the hull is built are copies of like elements' compounds, so a missing competing phase is likelier than usual.", "In our tests on compounds of Rh, Ir, Pd, Pt or Au with oxygen or a halogen, the gap in r²SCAN was typically 30 to 50% narrower than HSE06's, which may itself be too wide."], "caution": "The crystal's structure or ground state is in some doubt; see the notes after the results.", "values": {"refractive_index_at_long_wavelengths": 1.68, "electronic_permittivity": 2.83, "refractive_index_at_589_nm": 1.7, "refractive_index_at_589_nm_by_polarisation": {"at 45° from a": 1.66, "at 36° from c": 1.67, "at 51° from b": 1.79}, "birefringence_at_long_wavelengths": 0.113, "birefringence_at_589_nm": 0.133, "abbe_number": 42, "onset_of_direct_absorption_at_1_per_μm_eV": 4.72, "onset_above_band_gap_eV": 0.77, "onset_of_direct_absorption_at_10_per_μm_eV": 5.52, "direct_absorption_at_589_nm_per_μm": 0, "efficiency_of_an_ideal_solar_cell_0.5_μm_thick_by_direct_absorption_percent": 0.0}, "structure": {"cell": {"a": 6.466, "b": 7.363, "c": 7.834, "alpha": 81.34, "beta": 71.22, "gamma": 72.56}, "sites": [["Fr", "2i", 0.2932, 0.7733, 0.5094], ["Fr", "2i", 0.3247, 0.2991, 0.1107], ["Pd", "1a", 0, 0, 0], ["P", "2i", 0.1324, 0.2436, 0.724], ["O", "2i", 0.1157, 0.7674, 0.1579], ["O", "2i", 0.1736, 0.2145, 0.5271], ["O", "2i", 0.2767, 0.0614, 0.8136], ["O", "2i", 0.183, 0.4224, 0.7539]], "relaxed_in": "r²SCAN", "starting_structure": "a guess, made by putting other elements into another crystal's structure, with its cell estimated from like compounds, by learned potentials and a fit to DFT's volumes"}, "ground_state": {"method": "r²SCAN", "program": "dft", "energy_above_hull_meV_per_atom": 0, "magnetic_order": "none"}, "notes_on_the_results": {"notes": ["Every transition is moved up by 1.56 eV, which makes the least direct gap 3.96 eV, as in HSE06. That is also its band gap, to within 0.02 eV.", "The transition across r²SCAN's least direct gap, at the zone-boundary point k = (0, 0.5, 0.5), is forbidden or nearly so: its Kane energy 2|p|²/m is under 0.01 eV. The first transition at that point whose mean Kane energy is 1 eV or more lies 1.59 eV higher.", "Direct absorption that is under 1 per μm, but can still matter in a thick piece, begins at the least direct gap of 3.96 eV.", "Some polarisation reaches 1 per μm at 4.69 eV, and each has done so by 5.78 eV. But they don't all reach it at once until 6.11 eV.", "Up to 11 eV, the mean ε₂, smoothed by 0.1 eV, has peaks of 0.21 at 5.1 eV, 5.2 at 5.6 eV and 2.0 at 7.4 eV.", "The remaining notes are on the crystal's structure and ground state.", "The crystal's relaxation moved far from the starting structure."]}, "run_times": {"this_property": ["HSE06 single point with band energies (15 atoms, 36 k-points, bands at 6 k-points): 52 s on 32 vCPUs (Intel Xeon).", "r²SCAN single point with independent-particle optics (15 atoms, 60 k-points, 68 empty bands, k·p interpolation between the k-points): 27 min on 4 vCPUs (Intel Xeon).", "r²SCAN single point with independent-particle optics (15 atoms, 60 k-points, 1 k-point for the optics, 31 empty bands): 21 s on 16 vCPUs (Intel Xeon).", "Together these used 2.4 vCPU-hours."]}}